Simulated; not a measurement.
{"reaction": "Te(NMe2)2 + NH3 → Te(NH2)(NMe2) + HNMe2", "what": "Exchange of NMe2 in bis(dimethylamido)tellurium with NH3, in the gas", "ligands": {"NMe2": "dimethylamido", "NH2": "amido"}, "about": "Each species is calculated as one uncharged molecule in vacuum, in its lowest form found, whatever its form in a real solid, liquid or vapour. Molecules are chosen to fill series, and some have never been made.", "series": ["Exchange of NMe2 in M(NMe2)2 with NH3, in the gas", "Exchange of X in TeX2 with NH3, in the gas"], "method": {"program": "The DFT code, in Gaussian basis sets, with all electrons and scalar relativity (X2C).", "structures": "Shapes, conformers and spins were searched with the learned potential OrbMol-v2. The lowest few of each spin were then relaxed in PBE0-D3(BJ), which also gave the harmonic vibrations. That used x2c-TZVPPall on C and H, and the energies' basis on other atoms.", "energies": "Single points on those structures, each with a search for lower electronic states, in x2c-TZVPPall (quadruple zeta from K on) with added diffuse functions, and with no counterpoise correction. Open shells are unrestricted, and so is a singlet where that lowers it. Each species has the spin that is lowest in ωB97M-V, which is the main method. ωB97M(2) is a double hybrid.", "CCSD(T)": "On restricted Hartree–Fock orbitals, in x2c-TZVPPall, plus MP2's change on going to x2c-QZVPPall with added diffuse functions. Hf to Hg instead have cc-pwCVTZ-PP and cc-pwCVQZ-PP, with core potentials. The valence is correlated, with any shells just under it, and the rest is frozen. It isn't extrapolated to a complete basis.", "thermal_terms": "An ideal gas at 1 bar, of rigid rotors with PBE0-D3(BJ)'s unscaled harmonic vibrations. The entropy of modes under about 100 cm⁻¹ is damped by Grimme's formula. Only one conformer counts, so entropies and free energies of floppy molecules are rough. All the methods share these terms, and the spin–orbit shift.", "charges_and_bond_orders": "Intrinsic charges and spin populations come from the DFT code's own form of intrinsic atomic orbitals, and bond orders are Wiberg–Mayer indices in similar orbitals.", "spin_orbit_coupling": "Its shift is that of self-consistent two-component PBE0, in a triple-zeta basis with spin–orbit core potentials on heavy atoms. A light degenerate radical has its first-order lowering instead, and a free F, Cl or Br atom has its hydride's shift plus that lowering (an atom's from the DFT code's built-in PBE atom)."}, "check_against_measurements": "This reaction counts as unchecked, as the check had too few cases like it. On 30 measured exchange enthalpies (nearly all the mean, per ligand, of replacing all of a centre's halides, methyls or hydrides with HF or water), ωB97M-V is off by a mean of 5 kJ/mol (11%), and passes the marks that were set beforehand.", "check_of_the_search": "Of 139 random reactions that were searched again, with 2.5 times the effort and other random starts, 0 of 263 species and 2 of 32 saddles came out over 4 kJ/mol lower. The largest fall in a barrier was 41 kJ/mol (13%). The reaction enthalpies moved by a mean of 0.1 kJ/mol (0.04%). That leaves out 1 whose repeat hadn't ended.", "products_less_reactants": {"enthalpy_at_298_K_kJ_per_mol": {"ωB97M-V": 9.5, "PBE0-D3(BJ)": 10.5, "r²SCAN-D4": 10.3, "ωB97M(2)": 12.9, "CCSD(T)": 14.2}, "agreement": "The 5 values agree on its sign. They span 5 kJ/mol, or 50% of ωB97M-V's.", "its_parts_kJ_per_mol": {"ωB97M-V electronic energy": 7.5, "spin–orbit shift": 0.0, "PBE0-D3(BJ) zero-point energy": 5.7, "heating to 298 K": -3.7}, "PBE0-D3(BJ)_entropy_at_298_K_J_per_mol_K": 28, "ωB97M-V_Gibbs_energy_at_1_bar_kJ_per_mol": {"298 K": 1, "500 K": -5, "700 K": -12}, "D3(BJ)_dispersion's_part_of_PBE0's_value_kJ_per_mol": 8.1}, "barrier": {"path": "One step, in the reactant's spin, in which one molecule of the co-reactant binds to the centre, and passes a hydrogen to the leaving ligand's donor atom. No other mechanism was searched, and one may be faster. Any complex of the two reactants isn't calculated here. Where a Lewis acid meets a base such as NH3 or H2O, the barrier from their complex can be higher by 100 kJ/mol or more.", "search": "It's the lowest found in 24 tries with the learned potential OrbMol-v2, refined in PBE0-D3(BJ). Only the potential's own saddle, which lies close by, was followed downhill to both sides.", "check_against_measurements": "This kind of step is unchecked, as the check had no such case. A check on 9 measured activation energies (of β-hydride elimination from alkyls of B, Al and Ga, and of the decay of SiH4, Si2H6 and GeH4) missed its marks, as only 5 gave a saddle in PBE0. With ωB97M-V added for such saddles, 9 of the same cases give one, and ωB97M-V is off by a mean of 10 kJ/mol (6.3%), and most on Si2H6, whose saddle lies under its products. Its changes between like molecules are 83% off, and too few are clear for a verdict.", "from_the_separate_reactants_to_the_saddle_without_tunnelling": {"enthalpy_at_298_K_kJ_per_mol": {"ωB97M-V": 79.5, "PBE0-D3(BJ)": 61.8, "r²SCAN-D4": 55.1, "ωB97M(2)": 79.6, "CCSD(T)": 77.2}, "agreement": "The 5 values agree on its sign. They span 25 kJ/mol, or 31% of ωB97M-V's.", "its_parts_kJ_per_mol": {"ωB97M-V electronic energy": 86.4, "spin–orbit shift": -0.5, "PBE0-D3(BJ) zero-point energy": -1.5, "heating to 298 K": -4.9}, "PBE0-D3(BJ)_entropy_at_298_K_J_per_mol_K": -154, "ωB97M-V_Gibbs_energy_at_1_bar_kJ_per_mol": {"298 K": 125, "500 K": 156, "700 K": 186}, "D3(BJ)_dispersion's_part_of_PBE0's_value_kJ_per_mol": -11.7}, "saddle_in_PBE0-D3(BJ)": {"imaginary_wavenumber_cm⁻¹": 730, "breaking": [{"bond": "N–H", "length_Å": 1.429, "order": 0.34}, {"bond": "Te–N", "length_Å": 2.198, "order": 0.59}], "forming": [{"bond": "N–H", "length_Å": 1.164, "order": 0.54}, {"bond": "Te–N", "length_Å": 2.381, "order": 0.41}], "moving_hydrogen's_intrinsic_charge_e": 0.3, "centre's_intrinsic_charge_e": 0.61, "atoms_Å": "Te 0.000 0.000 0.000; C 0.472 -2.813 1.171; N 0.856 -1.860 0.166; C 2.035 -2.247 -0.560; H -0.440 -2.487 1.673; H 0.278 -3.798 0.724; H 1.249 -2.963 1.939; H 2.921 -2.356 0.087; H 2.266 -1.508 -1.328; H 1.888 -3.217 -1.057; C 1.175 0.298 2.845; N 1.358 0.840 1.511; C 2.752 0.873 1.107; H 0.128 0.384 3.132; H 1.791 0.850 3.562; H 1.461 -0.755 2.879; H 3.152 -0.139 1.013; H 2.840 1.374 0.144; H 3.345 1.415 1.850; N -0.316 2.312 0.478; H 0.753 1.808 1.282; H -0.151 2.935 -0.302; H -1.217 2.546 0.873"}}, "rates": {"method": "Transition-state theory for this one path, with no tunnelling or recrossing, for a free precursor molecule in 100 Pa of the co-reactant. It's capped where the step or its reverse would outrun the collisions of hard spheres 5 Å across. Where the two bind by over about 90 kJ/mol, most of the precursor can be held as their complex, and reacts more slowly than this. It's the forward rate alone, in the high-pressure limit, so a small molecule at a reactor's pressure can be far slower, and a surface far faster. The rates aren't checked against measurements, and an error of 10 kJ/mol changes one 8-fold at 300 °C. The methods share their entropies, whose error can be tenfold too, and isn't in the spread.", "200 °C": {"log10_of_the_rate_per_s": {"ωB97M-V": -6.8, "PBE0-D3(BJ)": -4.8, "r²SCAN-D4": -4.1, "ωB97M(2)": -6.8, "CCSD(T)": -6.5}, "spread_across_methods_in_powers_of_ten": 2.7, "in_ωB97M-V": {"set_by": "the saddle", "ΔH_kJ_per_mol": 80, "log10_of_the_prefactor_of_exp(−ΔH/RT)_per_s": 2.1}}, "300 °C": {"log10_of_the_rate_per_s": {"ωB97M-V": -5.1, "PBE0-D3(BJ)": -3.5, "r²SCAN-D4": -2.9, "ωB97M(2)": -5.2, "CCSD(T)": -4.9}, "spread_across_methods_in_powers_of_ten": 2.2, "in_ωB97M-V": {"set_by": "the saddle", "ΔH_kJ_per_mol": 81, "log10_of_the_prefactor_of_exp(−ΔH/RT)_per_s": 2.2}}, "400 °C": {"log10_of_the_rate_per_s": {"ωB97M-V": -4.0, "PBE0-D3(BJ)": -2.6, "r²SCAN-D4": -2.1, "ωB97M(2)": -4.0, "CCSD(T)": -3.8}, "spread_across_methods_in_powers_of_ten": 1.9, "in_ωB97M-V": {"set_by": "the saddle", "ΔH_kJ_per_mol": 82, "log10_of_the_prefactor_of_exp(−ΔH/RT)_per_s": 2.4}}}, "species": [{"species": "Te(NMe2)2", "name": "bis(dimethylamido)tellurium", "formula": "C4H12N2Te", "spin": "singlet", "starts_relaxed": {"by the learned potential": 32, "by DFT, until clearly higher": 2}, "in_PBE0-D3(BJ)": {"bonds_to_the_centre": [{"ligand": "NMe2", "count": 2, "distances_Å": {"Te–N": 2.005}, "bond_order": 0.88, "relaxed_force_constant_N_per_m": 250, "ligand's_intrinsic_charge_e": -0.3}], "angles_degrees": {"N–Te–N": [106]}, "centre's_charge_e": {"intrinsic": 0.6, "Bader": 0.92}, "dipole_moment_D": 1.4, "highest_filled_level_eV": -5.94, "orbital_gap_eV": 5.58, "zero_point_energy_kJ_per_mol": 429.7, "entropy_at_298_K_J_per_mol_K": 414, "strongest_harmonic_infrared_bands_[cm⁻¹,km/mol]": [[979, 94], [1232, 75], [2973, 93], [2979, 206], [3033, 222]], "atoms_Å": "Te 0.000 0.000 0.000; C -0.372 -2.727 1.159; N 0.226 -1.991 0.067; C 1.473 -2.570 -0.379; H -1.323 -2.277 1.440; H -0.559 -3.761 0.847; H 0.270 -2.763 2.051; H 2.238 -2.597 0.411; H 1.871 -2.006 -1.221; H 1.304 -3.603 -0.706; C 0.739 0.574 2.837; N 1.151 0.749 1.462; C 2.587 0.726 1.303; H -0.346 0.631 2.915; H 1.170 1.371 3.454; H 1.066 -0.386 3.262; H 3.038 -0.224 1.625; H 2.854 0.894 0.260; H 3.037 1.524 1.906"}}, {"species": "NH3", "name": "ammonia", "formula": "H3N", "smiles": "N", "spin": "singlet"}, {"species": "Te(NH2)(NMe2)", "name": "amido(dimethylamido)tellurium", "formula": "C2H8N2Te", "spin": "singlet", "starts_relaxed": {"by the learned potential": 32, "by DFT, until clearly higher": 2}, "in_PBE0-D3(BJ)": {"bonds_to_the_centre": [{"ligand": "NH2", "count": 1, "distances_Å": {"Te–N": 2.012}, "bond_order": 0.91, "relaxed_force_constant_N_per_m": 239, "ligand's_intrinsic_charge_e": -0.31}, {"ligand": "NMe2", "count": 1, "distances_Å": {"Te–N": 2.007}, "bond_order": 0.89, "relaxed_force_constant_N_per_m": 249, "ligand's_intrinsic_charge_e": -0.3}], "angles_degrees": {"N–Te–N": [106]}, "centre's_charge_e": {"intrinsic": 0.61, "Bader": 0.91}, "dipole_moment_D": 1.87, "highest_filled_level_eV": -5.99, "orbital_gap_eV": 5.24, "zero_point_energy_kJ_per_mol": 282.9, "entropy_at_298_K_J_per_mol_K": 362, "strongest_harmonic_infrared_bands_[cm⁻¹,km/mol]": [[488, 182], [986, 74], [1229, 38], [2969, 162], [3044, 89]], "atoms_Å": "Te 0.000 0.000 0.000; N 0.914 -1.710 0.540; H 0.340 -2.536 0.456; H 1.360 -1.679 1.445; C -1.129 0.609 2.676; N -1.491 0.273 1.316; C -2.611 -0.640 1.255; H -0.813 -0.266 3.265; H -1.993 1.050 3.184; H -0.319 1.337 2.681; H -3.471 -0.194 1.767; H -2.889 -0.827 0.219; H -2.405 -1.607 1.740"}}, {"species": "HNMe2", "name": "dimethylamine", "formula": "C2H7N", "smiles": "CNC", "spin": "singlet"}], "run_times": ["search over shapes, conformers and spins, with the learned potential OrbMol-v2, 4 runs (4 to 19 atoms): 11 to 94 s each on 4 vCPUs (AMD EPYC).", "PBE0-D3(BJ) relaxations and vibrations, in the DFT code (19 atoms): 186 s on 8 vCPUs (AMD EPYC).", "single points in four functionals, with PBE0's charges and bond orders, in the DFT code, 2 runs (19 to 23 atoms): 111 to 246 s each on 8 vCPUs (AMD EPYC).", "PBE0-D3(BJ) relaxations and vibrations, in the DFT code, 3 runs (4 to 13 atoms): 7 to 212 s each on 4 vCPUs (AMD EPYC).", "single points in four functionals, with PBE0's charges and bond orders, in the DFT code, 3 runs (4 to 13 atoms): 15 to 102 s each on 4 vCPUs (AMD EPYC).", "PBE0 single points without and with spin–orbit coupling, in the DFT code, 2 runs (19 to 23 atoms): 15 to 27 s each on 8 vCPUs (AMD EPYC).", "CCSD(T) in a triple-zeta basis, and MP2 in a quadruple-zeta one, in the DFT code, 2 runs (13 to 19 atoms): 54 to 220 s each on 16 vCPUs (AMD EPYC).", "PBE0 single points without and with spin–orbit coupling, in the DFT code, 3 runs (4 to 13 atoms): 3 to 12 s each on 4 vCPUs (AMD EPYC).", "CCSD(T) in a triple-zeta basis, and MP2 in a quadruple-zeta one, in the DFT code (4 atoms): 3 s on 4 vCPUs (AMD EPYC).", "CCSD(T) in a triple-zeta basis, and MP2 in a quadruple-zeta one, in the DFT code (10 atoms): 11 s on 8 vCPUs (AMD EPYC).", "search for the saddle point, with the learned potential OrbMol-v2 (23 atoms): 582 s on 4 vCPUs (AMD EPYC).", "PBE0-D3(BJ) saddle search and vibrations, in the DFT code (23 atoms): 309 s on 8 vCPUs (AMD EPYC).", "CCSD(T) in a triple-zeta basis, and MP2 in a quadruple-zeta one, in the DFT code (23 atoms): 547 s on 32 vCPUs (AMD EPYC)."]}